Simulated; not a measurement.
{"material": "amorphous SiO₂/largely crystalline HfO₂ with an oxide layer of 75% Sn and 25% Mo", "family": "dipole layers between amorphous silica and largely crystalline hafnia", "design": {"dopant": "Sn", "codopant": "Mo", "share": 25}, "added_cations_1e14_per_cm2": {"Mo": 1.81, "Sn": 5.44}, "method": "Learned potentials made this structure. NEP89 quenched the two films, and PET-MAD relaxed them, and then, with every mass set to 25 u, melted the middle of the stack at 5000 K, held it at 3200 K for 4.5 ps, cooled it to 1400 K in 9 ps and then to 100 K, and relaxed it. r²SCAN at 500 eV (PAW, Γ point, dipole correction) then relaxed it for up to 12 steps, towards 0.12 eV/Å. Atoms tagged 0 stayed where the potentials put them, and those tagged 2 moved as one body. The undoped stacks' and crystalline oxides' values were calculated beforehand in the DFT code, with the same PAW files. A threshold shift is the vacuum step of a blank, which is the same stack with a layer of HfO₂, less this stack's.", "check_against_measurements": "This method missed its check: for six elements, differences between mean shifts were 0.32 V off, where 0.25 was allowed and predicting no change gives 0.44. That supports a large change's direction, and not its size. The other quantities are unchecked. No measured shift was compared for Mo. No measured shift was compared for Sn.", "limits": "There is no silicon channel, gate metal or fixed charge, and the layer was put at the interface by hand. The potentials have no explicit long-range electrostatics. PET-MAD's energies favour large dipoles more than r²SCAN's do, so it probably exaggerates differences between layers. The slab's free faces can set its gap. The melt's height is fixed by an assumed volume for each oxide, which the added thickness mostly repeats.", "note": "This is one small glass. Its step scatters from glass to glass by 0.6 to 1.2 V, depending on the layer, so only the mean of many is a prediction. A state's shares are as the DFT code divides it among the atoms, and another division would give other shares.", "zero_of_the_shifts": "The blank only adds HfO₂ to HfO₂, which should shift nothing, yet its vacuum step lies 0.26 ± 0.05 V from that of the stack with no layer, for an unknown cause. So the zero of these shifts is unsure by about that much, and those from the blank were mostly more negative than the measured ones. This layer's mean shift is negative from the blank and positive from the stack with no layer, so the calculation doesn't show which way it moves a threshold.", "threshold_shift_of_all_cells_V": {"mean": -0.128, "standard_error": 0.074, "cells": 120, "mean_from_the_stack_with_no_layer": 0.146}, "r2SCAN": {"vacuum_step_hafnia_less_silica_eV": -0.169, "slab_gap_eV": 2.386, "highest_filled_state_shares": {"Si": 0.0, "O": 0.96, "Hf": 0.03, "Mo": 0.0, "Sn": 0.01}, "lowest_empty_state_shares": {"Si": 0.01, "O": 0.4, "Hf": 0.01, "Mo": 0.55, "Sn": 0.03}, "threshold_shift_V": -1.371, "largest_force_left_eV_per_angstrom": 0.039, "dopants": {"Mo": {"effective_coordination_number": 3.77, "oxygen_bond_angstrom": 1.76, "share_of_its_oxygens_on_Si": 0.38, "share_of_its_oxygens_on_Hf": 0.12}, "Sn": {"effective_coordination_number": 4.73, "oxygen_bond_angstrom": 2.021, "share_of_its_oxygens_on_Si": 0.13, "share_of_its_oxygens_on_Hf": 0.7}}, "Si_O_Si_bridges": 45, "oxygens_on_one_Si": 6, "O_O_bonds": 0}, "structure_from_the_learned_potentials": {"cell_angstrom": [10.5, 10.5, 30.0], "elements": "Si O Si O O O O Si Si Si O Si Si O O O O O Si O O O Si Si O O Si O O Si Si O Si O O O O O Si O O Si O O O O O Si Si O O O O Si Si O O O O O O Si Si O O O O Si O Si O O O Hf Hf O Hf Hf O Hf Hf O O O O O O O O O Hf Hf Hf O O O O O O O Hf Hf Hf Hf O O O O Hf O O O Hf O O Hf O O O O O Hf O O O O O Hf O O O O Hf O Hf Hf Hf Hf O O O O O Hf O O O Mo O Sn O O Sn O Sn O O Sn O O Mo Sn O Sn O O O O O O", "tags": "11111001000011011001110101010110000100111000010100101100000111001011101122211121121121111122211112121112121211111212221211212212111211111211122111111111111111111111111111", "positions_angstrom": [[6.32, 6.576, 9.77], [9.899, 7.063, 13.652], [0.812, 3.949, 10.606], [3.451, 1.362, 12.293], [7.014, 0.552, 9.452], [4.228, 0.771, 6.113], [3.615, 0.023, 8.468], [0.619, 6.849, 10.048], [8.544, 1.323, 6.229], [1.654, 8.799, 6.734], [7.317, 7.693, 6.21], [6.32, 3.353, 6.265], [6.244, 4.629, 12.33], [7.552, 2.968, 10.043], [10.498, 6.438, 8.654], [6.271, 5.388, 10.876], [9.882, 3.316, 10.913], [3.289, 8.769, 6.564], [4.272, 9.977, 7.083], [6.841, 7.882, 10.612], [0.736, 1.004, 12.299], [1.663, 7.607, 12.514], [1.027, 1.058, 5.945], [6.42, 2.071, 9.296], [3.034, 5.487, 8.13], [5.171, 2.025, 10.36], [7.544, 6.204, 6.853], [10.167, 7.788, 10.925], [8.376, 9.32, 8.094], [4.925, 1.964, 11.987], [8.428, 2.886, 11.41], [3.107, 3.1, 7.239], [0.102, 6.146, 7.075], [7.594, 2.522, 5.681], [7.888, 10.376, 5.813], [8.624, 1.411, 12.113], [9.104, 5.886, 6.546], [1.35, 9.315, 8.275], [2.034, 1.595, 11.567], [9.631, 0.086, 10.188], [0.693, 5.504, 10.964], [2.081, 4.222, 7.775], [1.308, 1.248, 7.55], [0.946, 4.78, 6.767], [2.177, 1.953, 5.166], [1.896, 3.204, 11.533], [8.712, 1.345, 7.874], [2.903, 6.538, 12.421], [7.343, 9.203, 6.814], [6.665, 4.953, 6.273], [5.053, 3.538, 12.401], [1.139, 9.95, 5.686], [5.932, 1.297, 13.184], [3.328, 6.317, 9.529], [8.544, 0.18, 8.998], [5.803, 9.532, 7.205], [6.145, 2.661, 7.744], [0.892, 7.412, 6.425], [7.179, 6.339, 8.432], [7.686, 3.862, 12.471], [1.286, 3.722, 9.088], [9.834, 0.351, 11.817], [2.012, 0.276, 8.662], [4.918, 3.121, 5.428], [2.123, 7.388, 9.72], [10.025, 1.533, 5.584], [1.908, 0.908, 10.11], [0.035, 7.992, 12.509], [3.263, 5.657, 11.048], [3.613, 2.255, 5.939], [4.795, 6.951, 9.328], [5.134, 10.041, 11.426], [2.099, 9.691, 22.985], [9.105, 8.02, 24.115], [0.366, 5.583, 22.507], [10.35, 3.987, 14.624], [9.103, 2.704, 21.915], [5.8, 2.57, 17.991], [9.114, 4.594, 23.012], [3.853, 5.583, 18.72], [5.821, 8.02, 20.453], [7.356, 6.775, 24.243], [3.684, 5.794, 16.544], [7.311, 1.164, 21.741], [5.603, 1.628, 23.689], [1.016, 8.856, 15.964], [0.576, 6.325, 20.44], [7.614, 7.91, 18.328], [0.544, 0.908, 17.755], [7.233, 1.247, 17.91], [3.846, 0.292, 23.522], [7.347, 0.292, 23.534], [5.602, 8.028, 24.108], [8.841, 9.006, 15.938], [3.871, 3.629, 21.464], [8.129, 2.015, 15.163], [3.83, 1.043, 21.613], [3.858, 9.214, 24.825], [9.197, 9.908, 19.0], [9.106, 1.624, 23.705], [1.875, 2.547, 17.863], [7.51, 0.495, 19.766], [3.876, 0.302, 19.679], [3.866, 5.586, 22.505], [3.711, 6.232, 20.596], [2.105, 1.628, 23.687], [2.105, 9.858, 19.35], [2.094, 7.121, 22.308], [2.688, 7.913, 16.551], [0.444, 1.161, 21.777], [1.037, 6.221, 16.208], [3.952, 8.893, 20.698], [2.098, 2.703, 21.881], [5.616, 4.6, 23.002], [9.031, 5.713, 19.053], [0.345, 0.29, 23.532], [5.596, 7.12, 22.303], [3.855, 6.773, 24.246], [8.765, 5.833, 16.387], [0.351, 9.21, 24.834], [5.712, 1.865, 19.928], [0.366, 0.398, 19.922], [7.345, 9.213, 24.834], [3.848, 1.74, 18.064], [2.115, 4.598, 23.004], [0.356, 6.769, 24.252], [7.371, 3.689, 21.467], [7.371, 5.584, 22.505], [1.937, 1.892, 19.88], [4.008, 9.173, 17.27], [5.737, 9.841, 19.126], [5.604, 9.693, 22.973], [7.221, 5.863, 18.168], [0.248, 8.933, 20.728], [0.46, 5.727, 18.446], [9.069, 7.795, 20.019], [5.638, 2.7, 21.9], [2.102, 8.023, 24.114], [7.19, 6.394, 20.505], [7.554, 9.062, 20.755], [0.353, 3.689, 21.476], [9.108, 7.117, 22.307], [9.099, 9.687, 22.988], [2.093, 7.99, 20.4], [6.348, 10.185, 15.751], [3.728, 7.852, 14.88], [5.478, 2.31, 15.806], [6.542, 1.247, 14.945], [9.89, 9.487, 12.693], [4.922, 6.321, 15.021], [10.311, 7.739, 18.138], [9.176, 1.717, 20.083], [9.824, 7.309, 15.603], [7.372, 3.911, 17.194], [10.155, 9.673, 17.235], [2.46, 3.113, 16.016], [2.336, 7.086, 18.507], [1.669, 4.627, 15.128], [6.661, 8.816, 13.34], [6.312, 6.978, 16.279], [5.715, 8.549, 11.968], [5.963, 8.724, 17.333], [0.064, 3.789, 17.524], [9.071, 3.808, 16.157], [2.888, 5.493, 13.708], [2.183, 4.419, 18.686], [5.548, 4.495, 18.688], [5.31, 7.1, 18.663], [6.077, 5.626, 13.594], [4.281, 7.455, 12.399]]}, "structure_after_r2SCAN": {"cell_angstrom": [10.5, 10.5, 30.0], "elements": "Si O Si O O O O Si Si Si O Si Si O O O O O Si O O O Si Si O O Si O O Si Si O Si O O O O O Si O O Si O O O O O Si Si O O O O Si Si O O O O O O Si Si O O O O Si O Si O O O Hf Hf O Hf Hf O Hf Hf O O O O O O O O O Hf Hf Hf O O O O O O O Hf Hf Hf Hf O O O O Hf O O O Hf O O Hf O O O O O Hf O O O O O Hf O O O O Hf O Hf Hf Hf Hf O O O O O Hf O O O Mo O Sn O O Sn O Sn O O Sn O O Mo Sn O Sn O O O O O O", "tags": "11111001000011011001110101010110000100111000010100101100000111001011101122211121121121111122211112121112121211111212221211212212111211111211122111111111111111111111111111", "positions_angstrom": [[6.301, 6.694, 9.717], [10.02, 7.227, 13.545], [0.819, 4.058, 10.598], [3.47, 1.497, 12.264], [7.029, 0.593, 9.478], [4.228, 0.771, 6.113], [3.615, 0.023, 8.468], [0.651, 6.931, 10.002], [8.544, 1.323, 6.229], [1.654, 8.799, 6.734], [7.317, 7.693, 6.21], [6.32, 3.353, 6.265], [6.218, 4.782, 12.27], [7.577, 3.039, 9.991], [10.498, 6.438, 8.654], [6.259, 5.523, 10.819], [9.871, 3.481, 10.903], [3.289, 8.769, 6.564], [4.272, 9.977, 7.083], [6.835, 8.037, 10.474], [0.74, 1.154, 12.275], [1.733, 7.851, 12.311], [1.027, 1.058, 5.945], [6.444, 2.117, 9.29], [3.034, 5.487, 8.13], [5.168, 2.165, 10.301], [7.544, 6.204, 6.853], [10.182, 7.901, 10.819], [8.376, 9.32, 8.094], [4.916, 2.142, 11.924], [8.424, 3.016, 11.376], [3.107, 3.1, 7.239], [0.102, 6.146, 7.075], [7.594, 2.522, 5.681], [7.888, 10.376, 5.813], [8.639, 1.541, 12.065], [9.104, 5.886, 6.546], [1.35, 9.315, 8.275], [2.052, 1.695, 11.535], [9.657, 0.172, 10.158], [0.758, 5.619, 10.961], [2.081, 4.222, 7.775], [1.308, 1.248, 7.55], [0.946, 4.78, 6.767], [2.177, 1.953, 5.166], [1.913, 3.304, 11.495], [8.712, 1.345, 7.874], [2.944, 6.751, 12.259], [7.343, 9.203, 6.814], [6.665, 4.953, 6.273], [5.0, 3.72, 12.321], [1.139, 9.95, 5.686], [6.011, 1.509, 13.015], [3.354, 6.391, 9.448], [8.544, 0.18, 8.998], [5.803, 9.532, 7.205], [6.145, 2.661, 7.744], [0.892, 7.412, 6.425], [7.179, 6.339, 8.432], [7.645, 3.987, 12.411], [1.267, 3.758, 9.082], [9.85, 0.494, 11.776], [2.012, 0.276, 8.662], [4.918, 3.121, 5.428], [2.144, 7.455, 9.616], [10.025, 1.533, 5.584], [1.928, 0.944, 10.102], [0.092, 8.156, 12.382], [3.306, 5.77, 10.961], [3.613, 2.255, 5.939], [4.798, 7.052, 9.2], [5.072, 10.224, 11.266], [2.097, 10.212, 22.622], [9.103, 8.54, 23.753], [0.364, 6.104, 22.144], [10.284, 4.313, 14.322], [9.103, 3.22, 21.553], [5.774, 3.073, 17.651], [9.113, 5.114, 22.65], [3.839, 6.057, 18.429], [5.821, 8.553, 20.126], [7.354, 7.295, 23.88], [3.706, 6.26, 16.323], [7.315, 1.69, 21.374], [5.601, 2.148, 23.327], [1.043, 9.328, 15.627], [0.571, 6.862, 20.08], [7.619, 8.392, 17.988], [0.546, 1.428, 17.393], [7.207, 1.747, 17.511], [3.844, 0.813, 23.16], [7.345, 0.812, 23.171], [5.601, 8.549, 23.746], [8.873, 9.516, 15.554], [3.87, 4.166, 21.079], [8.196, 2.388, 14.947], [3.838, 1.583, 21.261], [3.856, 9.735, 24.463], [9.203, 10.413, 18.6], [9.104, 2.144, 23.343], [1.888, 3.032, 17.537], [7.51, 1.013, 19.395], [3.852, 0.816, 19.344], [3.864, 6.107, 22.143], [3.691, 6.79, 20.262], [2.103, 2.148, 23.325], [2.098, 10.355, 18.978], [2.092, 7.641, 21.946], [2.692, 8.367, 16.227], [0.43, 1.691, 21.411], [1.054, 6.639, 15.938], [3.949, 9.432, 20.352], [2.098, 3.23, 21.533], [5.614, 5.121, 22.64], [9.031, 6.198, 18.738], [0.343, 0.81, 23.17], [5.594, 7.64, 21.94], [3.853, 7.293, 23.883], [8.748, 6.252, 16.104], [0.349, 9.73, 24.471], [5.728, 2.374, 19.569], [0.354, 0.902, 19.568], [7.343, 9.733, 24.471], [3.844, 2.23, 17.717], [2.113, 5.118, 22.641], [0.354, 7.289, 23.89], [7.371, 4.216, 21.099], [7.369, 6.105, 22.142], [1.958, 2.366, 19.537], [4.007, 9.626, 16.912], [5.728, 10.35, 18.774], [5.602, 10.213, 22.611], [7.214, 6.334, 17.868], [0.232, 9.45, 20.351], [0.457, 6.194, 18.119], [9.061, 8.3, 19.66], [5.64, 3.225, 21.546], [2.1, 8.544, 23.751], [7.185, 6.921, 20.153], [7.565, 9.595, 20.39], [0.354, 4.214, 21.102], [9.106, 7.637, 21.945], [9.097, 10.208, 22.625], [2.097, 8.507, 20.048], [6.356, 10.536, 15.521], [3.748, 8.219, 14.558], [5.485, 2.73, 15.479], [6.605, 1.612, 14.78], [9.913, 9.617, 12.605], [4.934, 6.695, 14.809], [10.277, 8.208, 17.694], [9.169, 2.228, 19.705], [9.818, 7.766, 15.447], [7.315, 4.394, 16.86], [10.176, 10.211, 16.847], [2.471, 3.556, 15.689], [2.32, 7.574, 18.173], [1.548, 5.013, 14.857], [6.692, 9.094, 13.163], [6.338, 7.42, 15.987], [5.734, 8.776, 11.813], [5.945, 9.159, 17.043], [0.058, 4.262, 17.18], [9.023, 4.227, 15.866], [2.897, 5.764, 13.552], [2.171, 4.896, 18.374], [5.534, 4.985, 18.384], [5.302, 7.591, 18.361], [6.09, 5.786, 13.519], [4.361, 7.599, 12.197]]}, "run_times": ["melt and quench of 2 cells with the learned potential PET-MAD, 64 runs (170 atoms): 3,435 to 5,877 s each on 4 vCPUs (AMD EPYC, Intel Xeon).", "r²SCAN relaxation, 128 runs (170 atoms): 149 to 1,060 s each on 16 vCPUs (AMD EPYC, Intel Xeon).", "HSE06 single point, 3 runs (170 atoms): 478 to 799 s each on 16 vCPUs (AMD EPYC, Intel Xeon)."]}